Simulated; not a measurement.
{"material": "amorphous La₀.₇Si₀.₃O₁.₆₅ on monolayer MoSe₂", "family": "amorphous insulators on monolayer channels", "design": {"channel": "MoSe2", "host": "La", "guest": "Si", "share": 0.3, "nitrogen": 0}, "what": "one cell of amorphous La₀.₇Si₀.₃O₁.₆₅", "formula": "La26O61Si11", "method": "Quenched from the melt with the learned potential PET-MAD, which also gave the vibrations, and relaxed with its cell in r²SCAN (our DFT code). The gap with vibrations is from one snapshot, so its difference from the gap at rest is noisy. A gap is at Γ. It passes over one filled level for every 20 anions, and up to as many empty ones that are spread over fewer than ten atoms. The optical permittivity is from r²SCAN in VASP.", "check_against_measurements": {"summary": "This method failed its check, against 20 barriers for holes by photoemission on MoS₂ and WS₂ of one or more layers. A change of insulator was 1.31 eV off (root mean square), where 0.5 was allowed and predicting no change gives 1.28. The values were 1.0 eV off, and the worst, one each of TiO₂ and ZnO, 2.5 eV. Three changes of channel on silica were 0.95 eV off, against 0.57. Six conduction edges by internal photoemission were from 0.4 eV too low to 1.4 eV too high. These figures are from before hydrogen was tethered to the anions in the melt. The channel's gap, which the barrier for electrons subtracts, is unchecked, as are the density, the permittivity and the bonds.", "properties": {}}, "caveats": ["By our own rule, a cell is partly crystallised if its cations' strongest Bragg peak is over half a perfect crystal's. Glassy ones have 0.15 to 0.4 of it, and some lie between.", "The hybrid's gaps of these glasses can miss those of real films by about 2 eV either way. Silica's is 9.9 eV against a measured 8.9 (Afanas'ev and Stesmans, 2000)."], "quench_ps": 13.8, "partly_crystallised": false, "density_g_cm3": 5.311, "optical_permittivity_zz": 3.603, "gap_ev": {"r2scan": 4.214, "hse06": 5.265, "dielectric_dependent_pbe0": 6.249, "dielectric_dependent_pbe0_with_vibrations": 6.065}, "cations": {"La": {"anions_around": 6.731, "median_bond_angstrom": 2.492}, "Si": {"anions_around": 4.0, "median_bond_angstrom": 1.631}}, "largest_force_left_ev_angstrom": 0.047, "structure_from_learned_potential": {"lattice_angstrom": [[11.505, 0.0, 0.0], [0.0, 11.505, 0.0], [0.0, 0.0, 11.505]], "sites_fractional": [["O", 0.3587, 0.5581, 0.3933], ["O", 0.3672, 0.673, 0.7938], ["O", 0.1806, 0.7214, 0.5878], ["O", 0.451, 0.3538, 0.5389], ["La", 0.0593, 0.5437, 0.5904], ["Si", 0.5491, 0.4277, 0.6105], ["O", 0.1224, 0.6597, 0.9249], ["La", 0.8088, 0.3251, 0.4959], ["La", 0.2573, 0.0036, 0.4463], ["O", 0.7283, 0.6075, 0.7929], ["O", 0.3798, 0.8591, 0.1928], ["La", 0.7284, 0.4894, 0.9773], ["O", 0.5886, 0.7783, 0.8709], ["O", 0.4421, 0.1434, 0.9866], ["O", 0.4417, 0.3535, 0.2432], ["La", 0.4449, 0.7406, 0.0131], ["Si", 0.1185, 0.1814, 0.8249], ["O", 0.0965, 0.9337, 0.5697], ["La", 0.5733, 0.9587, 0.6383], ["Si", 0.7307, 0.7384, 0.2023], ["O", 0.873, 0.0579, 0.8918], ["O", 0.3877, 0.8125, 0.4389], ["La", 0.7403, 0.2441, 0.1922], ["O", 0.2634, 0.0947, 0.6283], ["Si", 0.5315, 0.0727, 0.0685], ["La", 0.2537, 0.3953, 0.3177], ["Si", 0.667, 0.7307, 0.7658], ["O", 0.8992, 0.304, 0.3075], ["La", 0.0622, 0.1993, 0.2327], ["O", 0.5286, 0.9352, 0.0376], ["O", 0.7371, 0.45, 0.1753], ["O", 0.225, 0.8384, 0.9981], ["O", 0.8724, 0.5154, 0.4753], ["La", 0.9202, 0.9886, 0.6903], ["La", 0.544, 0.9118, 0.3112], ["La", 0.6162, 0.2236, 0.8372], ["Si", 0.354, 0.5317, 0.7842], ["O", 0.4703, 0.0294, 0.4712], ["La", 0.9234, 0.689, 0.8539], ["O", 0.4277, 0.1824, 0.7495], ["O", 0.5887, 0.5353, 0.5242], ["Si", 0.7766, 0.0271, 0.4295], ["La", 0.4989, 0.2104, 0.3888], ["La", 0.3889, 0.3371, 0.0442], ["La", 0.9753, 0.8783, 0.2369], ["O", 0.9969, 0.5174, 0.7725], ["O", 0.9561, 0.7433, 0.5471], ["O", 0.2639, 0.507, 0.6776], ["O", 0.3864, 0.9482, 0.7526], ["O", 0.1325, 0.3955, 0.4812], ["O", 0.4855, 0.0904, 0.2014], ["O", 0.7846, 0.1014, 0.5513], ["O", 0.3193, 0.4781, 0.9082], ["O", 0.9039, 0.0113, 0.3719], ["O", 0.0434, 0.2047, 0.9453], ["La", 0.9313, 0.505, 0.2291], ["La", 0.2807, 0.0239, 0.0937], ["O", 0.7456, 0.8772, 0.1814], ["O", 0.1133, 0.8041, 0.3841], ["Si", 0.334, 0.0789, 0.7496], ["O", 0.0245, 0.844, 0.782], ["O", 0.6545, 0.346, 0.6551], ["O", 0.6007, 0.745, 0.6401], ["O", 0.777, 0.8248, 0.76], ["Si", 0.1128, 0.7537, 0.0308], ["O", 0.2243, 0.0817, 0.8503], ["O", 0.6862, 0.0907, 0.3399], ["O", 0.5757, 0.3596, 0.9825], ["O", 0.6875, 0.6804, 0.0818], ["O", 0.0348, 0.1476, 0.72], ["O", 0.9864, 0.8193, 0.028], ["O", 0.1431, 0.0088, 0.2415], ["O", 0.6591, 0.3355, 0.376], ["O", 0.1822, 0.3033, 0.8032], ["O", 0.6626, 0.1135, 0.0416], ["O", 0.714, 0.9019, 0.4671], ["La", 0.4065, 0.6612, 0.5612], ["La", 0.7249, 0.9245, 0.9595], ["O", 0.8509, 0.6975, 0.2688], ["O", 0.2386, 0.2169, 0.1288], ["O", 0.1188, 0.6995, 0.1598], ["O", 0.9239, 0.5322, 0.0201], ["La", 0.5572, 0.5101, 0.2893], ["O", 0.2795, 0.2053, 0.4037], ["La", 0.2839, 0.7125, 0.2808], ["La", 0.7637, 0.6843, 0.4897], ["Si", 0.9051, 0.1684, 0.9713], ["La", 0.2141, 0.8243, 0.7798], ["O", 0.6507, 0.0358, 0.7955], ["O", 0.4214, 0.6018, 0.1492], ["O", 0.6342, 0.7132, 0.3079], ["O", 0.8209, 0.2811, 0.9552], ["La", 0.2645, 0.3003, 0.6071], ["O", 0.9101, 0.1352, 0.1104], ["O", 0.4803, 0.4835, 0.7273], ["Si", 0.0819, 0.8029, 0.5213], ["La", 0.0934, 0.449, 0.9398], ["O", 0.1018, 0.4105, 0.1786]]}, "structure_after_r2scan": {"lattice_angstrom": [[11.647, 0.001, -0.156], [0.001, 11.961, -0.006], [-0.156, -0.006, 10.992]], "sites_fractional": [["O", 0.3596, 0.5846, 0.3846], ["O", 0.363, 0.6579, 0.8032], ["O", 0.1921, 0.7106, 0.5847], ["O", 0.4353, 0.343, 0.5464], ["La", 0.0547, 0.5511, 0.5775], ["Si", 0.5339, 0.4196, 0.614], ["O", 0.128, 0.6497, 0.9362], ["La", 0.7851, 0.3289, 0.4914], ["La", 0.2573, 0.0123, 0.4387], ["O", 0.7217, 0.6099, 0.8059], ["O", 0.3492, 0.9489, 0.2541], ["La", 0.7195, 0.4698, 0.9622], ["O", 0.5876, 0.7964, 0.8355], ["O", 0.4063, 0.0836, 0.0052], ["O", 0.4163, 0.3782, 0.2195], ["La", 0.4685, 0.7336, 0.9925], ["Si", 0.107, 0.1818, 0.8159], ["O", 0.1254, 0.9158, 0.5924], ["La", 0.5401, 0.9342, 0.6344], ["Si", 0.74, 0.746, 0.1895], ["O", 0.8693, 0.0543, 0.8884], ["O", 0.4187, 0.8186, 0.4693], ["La", 0.7252, 0.2329, 0.1801], ["O", 0.2765, 0.1163, 0.6295], ["Si", 0.5242, 0.051, 0.0713], ["La", 0.2429, 0.4623, 0.27], ["Si", 0.6792, 0.7285, 0.7539], ["O", 0.8844, 0.3088, 0.3081], ["La", 0.0716, 0.2254, 0.2512], ["O", 0.5379, 0.9148, 0.0808], ["O", 0.7231, 0.456, 0.1703], ["O", 0.2655, 0.8012, 0.0345], ["O", 0.8618, 0.5248, 0.4665], ["La", 0.9335, 0.9746, 0.682], ["La", 0.5643, 0.9372, 0.3175], ["La", 0.6357, 0.2027, 0.8179], ["Si", 0.344, 0.5215, 0.7899], ["O", 0.4746, 0.0497, 0.4655], ["La", 0.9266, 0.6872, 0.8824], ["O", 0.423, 0.1837, 0.7968], ["O", 0.5706, 0.5167, 0.5177], ["Si", 0.7837, 0.0362, 0.455], ["La", 0.4578, 0.2243, 0.3672], ["La", 0.3844, 0.2904, 0.008], ["La", 0.9657, 0.9046, 0.2528], ["O", 0.9911, 0.5356, 0.7667], ["O", 0.9771, 0.7463, 0.5257], ["O", 0.2534, 0.4991, 0.6778], ["O", 0.3664, 0.9555, 0.7646], ["O", 0.1253, 0.4213, 0.4388], ["O", 0.5306, 0.1155, 0.2021], ["O", 0.7902, 0.1324, 0.5596], ["O", 0.3133, 0.4631, 0.9166], ["O", 0.9119, 0.9812, 0.4453], ["O", 0.0329, 0.2031, 0.9394], ["La", 0.9142, 0.4982, 0.2319], ["La", 0.2353, 0.0199, 0.09], ["O", 0.77, 0.8786, 0.1683], ["O", 0.1397, 0.8234, 0.3764], ["Si", 0.3287, 0.0875, 0.7641], ["O", 0.0298, 0.8442, 0.8083], ["O", 0.6444, 0.349, 0.6624], ["O", 0.6204, 0.7296, 0.6178], ["O", 0.7947, 0.8086, 0.756], ["Si", 0.1505, 0.7218, 0.0601], ["O", 0.2117, 0.091, 0.8545], ["O", 0.7285, 0.0797, 0.3277], ["O", 0.5784, 0.3264, 0.981], ["O", 0.6986, 0.6954, 0.0584], ["O", 0.0305, 0.1401, 0.7032], ["O", 0.0429, 0.8052, 0.0828], ["O", 0.113, 0.0343, 0.2568], ["O", 0.6346, 0.32, 0.3596], ["O", 0.1652, 0.3018, 0.7928], ["O", 0.6423, 0.0941, 0.0104], ["O", 0.7039, 0.9263, 0.4933], ["La", 0.4168, 0.6527, 0.5685], ["La", 0.7229, 0.9243, 0.9469], ["O", 0.8568, 0.6974, 0.2604], ["O", 0.2325, 0.2105, 0.1182], ["O", 0.176, 0.6402, 0.1766], ["O", 0.9088, 0.5242, 0.0116], ["La", 0.5546, 0.5107, 0.2832], ["O", 0.2488, 0.2101, 0.3957], ["La", 0.3222, 0.7545, 0.2806], ["La", 0.7795, 0.7006, 0.4764], ["Si", 0.9019, 0.1617, 0.9729], ["La", 0.2117, 0.8154, 0.784], ["O", 0.6478, 0.0204, 0.7728], ["O", 0.4493, 0.6378, 0.1573], ["O", 0.6458, 0.7321, 0.2996], ["O", 0.8134, 0.2671, 0.951], ["La", 0.2404, 0.3071, 0.5858], ["O", 0.9065, 0.1317, 0.1173], ["O", 0.4712, 0.4807, 0.7333], ["Si", 0.1054, 0.8008, 0.5159], ["La", 0.0856, 0.4432, 0.9344], ["O", 0.0794, 0.4063, 0.151]]}, "run_times": ["r²SCAN and HSE06 on the channel in our DFT code, 2 runs (3 to 12 atoms): 10 to 58 s each on 16 vCPUs (AMD EPYC).", "melt, quench and vibrations of the glass with PET-MAD, 6 runs (98 atoms): 1,743 to 2,119 s each on 4 vCPUs (AMD EPYC).", "r²SCAN relaxation of the glass in our DFT code, 6 runs (98 atoms): 202 to 848 s each on 16 vCPUs (AMD EPYC, Intel Xeon).", "levels of the glass in our DFT code, once with HSE06 and twice with dielectric-dependent PBE0, 6 runs (98 atoms): 207 to 514 s each on 16 vCPUs (AMD EPYC).", "melt and quench of the film with PET-MAD, 16 runs (126 atoms): 1,905 to 2,427 s each on 4 vCPUs (AMD EPYC).", "relaxation of the sheet on the film with PET-MAD and D3, 16 runs (162 atoms): 372 to 684 s each on 4 vCPUs (AMD EPYC).", "r²SCAN+rVV10 relaxation of the stack in our DFT code, 15 runs (162 atoms): 91 to 214 s each on 16 vCPUs (AMD EPYC, Intel Xeon).", "r²SCAN+rVV10 relaxation of the stack in our DFT code, with no result as it stopped with an error, 2 runs: 268 to 333 s each on 16 vCPUs (AMD EPYC)."]}